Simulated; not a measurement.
{"formula": "Ba2Fe2OSe2F2", "space_group": "I4/mmm", "property": "dielectric response", "method": {"name": "r²SCAN finite displacements for the vibrations and the Born charges, by forces and Berry phases, and HSE06 perturbation theory for the electronic permittivity, at 0 K, in its magnetic order and averaged over that order's domains", "program": "dft", "known_error": "In our tests of this method on magnetic insulators in which HSE06 gave a value, most of them with a U, the electronic permittivity was typically 5% from the measured one (12 crystals, whose mean errors reached 10%), and the static one typically 7% (15, many measured at room temperature, whose mean errors reached 21%)."}, "notes": ["The indices and the reflectance, at normal incidence, hold well below the gap and above the vibrations, and the polarisability is by Clausius and Mossotti's relation. A single permittivity is a mean over directions, and the single index and the reflectance follow from the mean electronic permittivity. The principal indices are listed lowest first, and the birefringence is their spread.", "Tensors have x along a and y in the plane of a and b, and a Born tensor is that of the atom at its site's listed position, with a row for each direction of the field.", "The listed frequencies are harmonic, at Γ and transverse, with each degenerate set given once. Stability away from Γ wasn't calculated.", "The remaining notes are on the crystal's structure and ground state.", "r²SCAN can choose the wrong magnetic order, or give one to a crystal that really has none.", "r²SCAN puts the magnetic metals Cr, Fe and Co too low in energy beside many of their compounds, so this crystal's energy above the hull may be too high."], "caution": "Some of these results are doubtful; see the notes after them.", "structure": {"cell": {"a": 4.175, "c": 19.726}, "sites": [["Ba", "4e", 0, 0, 0.1695], ["Fe", "4c", 0, 0.5, 0], ["O", "2a", 0, 0, 0], ["Se", "4e", 0, 0, 0.4116], ["F", "4d", 0, 0.5, 0.25]], "relaxed_in": "r²SCAN", "starting_structure": "a measured one from the Crystallography Open Database"}, "values": {"static_permittivity": 15.2, "electronic_permittivity": 4.7, "ionic_permittivity": 10.5, "refractive_index": 2.17, "principal_refractive_indices": [2.013, 2.242, 2.242], "birefringence": 0.23, "reflectance_below_the_gap": 0.136, "electronic_polarisability_Å3_per_formula_unit": 22.7, "static_permittivity_tensor": [[16.1, 0, 0], [0, 16.1, 0], [0, 0, 13.6]], "electronic_permittivity_tensor": [[5.03, 0, 0], [0, 5.03, 0], [0, 0, 4.05]], "born_charges_e": [{"site": "Ba", "mean": 2.94, "tensor": [[2.65, 0, 0], [0, 2.65, 0], [0, 0, 3.52]]}, {"site": "Fe", "mean": 2.13, "tensor": [[2.84, 0, 0], [0, 2.68, 0], [0, 0, 0.87]]}, {"site": "O", "mean": -2.81, "tensor": [[-3.74, 0, 0], [0, -3.74, 0], [0, 0, -0.95]]}, {"site": "Se", "mean": -1.94, "tensor": [[-2.17, 0, 0], [0, -2.17, 0], [0, 0, -1.48]]}, {"site": "F", "mean": -1.73, "tensor": [[-1.37, 0, 0], [0, -1.37, 0], [0, 0, -2.44]]}], "infrared_active_frequencies_cm-1": [76, 76, 132, 159, 165, 208, 254, 314, 337], "permittivity_that_each_adds": [0.08, 1.68, 4.16, 0.48, 0.57, 1.25, 0.76, 0.16, 1.41], "other_optical_frequencies_cm-1": [80, 108, 129, 135, 180, 212, 270], "highest_polar_longitudinal_frequency_cm-1": 423}, "ground_state": {"method": "r²SCAN", "program": "dft", "energy_above_hull_meV_per_atom": 31, "magnetic_order": "antiferromagnetic"}, "notes_on_the_results": {"notes": ["Perturbation theory here doesn't take r²SCAN with spin, so the electronic permittivity is HSE06's, on the same structure. The field's k-mesh was a little too coarse. So HSE06's response is corrected by half of the change that PBEsol+U shows from that mesh to a converged one, since HSE06's electronic permittivity changed by about that share in our tests. Uncorrected, the mean electronic permittivity is 4.68.", "Of the 10.5 that the ions add to the mean permittivity, 4.16 comes from the vibration at 132 cm⁻¹ (kinetic energy 61% Se and 32% Fe), 1.68 from that at 76 cm⁻¹ (47% Ba, 24% Se and 19% Fe) and 1.41 from that at 337 cm⁻¹ (93% O). The polar vibrations' mean frequency, weighted by what each adds and taken over inverse squares, is 130 cm⁻¹.", "The lowest optical vibration's kinetic energy is 50% Fe and 36% Ba, and the highest one's 93% O.", "Where the gap without exact exchange is narrow or closed, as it is here, HSE06's electronic permittivity can be far off.", "Whether it has a gap depends on its magnetic state, since it is a metal in at least one other that was tried.", "The structure's symmetry forbids piezoelectricity.", "For comparison, the crystal was relaxed again and calculated wholly in PBEsol, with a U of 3.5 eV on Fe. Its volume there is 2.3% smaller. Its gap on the k-mesh is then 1.96 eV. That gives a mean electronic permittivity of 5.49 and a static one of 15.2, with the lowest vibration at 73 cm⁻¹. That relaxation, and any run in PBEsol with phonons or Berry phases, count in this record's times, but not in its values.", "The remaining notes are on the crystal's structure and ground state.", "Without a U, the gap in r²SCAN of a compound with moments on an open d shell can be several times too narrow."]}, "run_times": {"this_property": ["r²SCAN finite-difference Γ-point phonons with their ground state (36 atoms, 75 k-points, spin-polarised): 4.2 h on 16 vCPUs (AMD EPYC).", "r²SCAN single point with Berry-phase polarisation, 35 runs (36 atoms, 100 k-points, spin-polarised): 11 to 32 min each on 16 vCPUs (AMD EPYC), summing to 11 h.", "HSE06 single point (36 atoms, 12 k-points, spin-polarised): 2.2 min on 16 vCPUs (AMD EPYC).", "HSE06 DFPT permittivity and Born charges with their ground state (36 atoms, 12 k-points, spin-polarised): 1.9 h on 32 vCPUs (AMD EPYC).", "PBEsol+U single point, 4 runs (36 atoms, spin-polarised): from 16 s (18 k-points) to 36 s (75 k-points) on 16 vCPUs (AMD EPYC), summing to 95 s.", "PBEsol+U search for the lowest filling of the orbitals (36 atoms, 9 k-points, spin-polarised, light settings): 80 s on 16 vCPUs (AMD EPYC).", "PBEsol+U single point with band energies, 6 runs (36 atoms, 75 k-points, spin-polarised): from 52 s (bands at 25 k-points) to 84 s (bands at 61 k-points) on 16 vCPUs (AMD EPYC), summing to 6.9 min.", "PBEsol+U DFPT permittivity and Born charges with their ground state (36 atoms, 12 k-points, spin-polarised): 13 min on 16 vCPUs (AMD EPYC).", "PBEsol+U DFPT permittivity and Born charges with their ground state (36 atoms, 24 k-points, 192-point k-mesh for the field's response in a reduced basis, spin-polarised): 32 min on 32 vCPUs (Intel Xeon).", "PBEsol+U relaxation (36 atoms, 18 k-points, spin-polarised, 6 steps): 36 s on 16 vCPUs (AMD EPYC).", "PBEsol+U DFPT Γ-point phonons, permittivity and Born charges with their ground state (36 atoms, 24 k-points, 192-point k-mesh for the field's response in a reduced basis, spin-polarised): 2.3 h on 32 vCPUs (Intel Xeon).", "Together these used 405 vCPU-hours."]}}